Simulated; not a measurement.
{"material": "amorphous Ta₇₂Zr₂₈ oxide", "nominal_atomic_percent": {"O": 70.24, "Ta": 21.43, "Zr": 8.33}, "how_its_cells_were_made": "The learned potential PET-MAD-S 1.6 cooled 6 melts of about 102 atoms (starting temperature 3900 to 4500 K) at 85 to 99 K/ps, with its pressure corrected to DFT's, to 45% of their starting temperature, and then to 300 K in a few ps. VASP, in r²SCAN+rVV10 without spin, then relaxed each glass's atoms and volume at 0 K. Springs kept the hot anions from pairing. So fast a quench leaves more disorder than a real glass has, and the composition may really crystallise or unmix.", "cell": "Number 4 of 6. One cell's values scatter about the glass's.", "atoms_in_the_cell": {"O": 73, "Ta": 22, "Zr": 9}, "structure": {"method": "A learned potential's quench, last relaxed in r²SCAN+rVV10 by our DFT code.", "cubic_cell_side_angstrom": 11.089, "positions_angstrom": {"O": [[5.72, 8.72, 0.81], [6.54, 5.83, 0.96], [10.46, 4.6, 0.5], [2.02, 4.36, 4.72], [7.37, 3.52, 10.44], [8.67, 9.1, 4.52], [10.05, 7.22, 10.19], [3.87, 3.34, 2.47], [0.98, 10.87, 1.8], [4.49, 8.84, 9.0], [0.34, 9.47, 6.4], [7.45, 6.31, 9.6], [5.87, 4.44, 8.35], [1.03, 3.23, 9.6], [10.91, 1.01, 5.2], [1.55, 9.94, 4.2], [7.65, 9.02, 9.69], [4.1, 6.05, 2.39], [8.07, 1.06, 4.67], [0.03, 2.7, 3.29], [3.4, 8.75, 2.01], [6.78, 6.18, 3.3], [2.28, 9.16, 10.79], [6.3, 3.02, 2.07], [2.48, 0.34, 9.48], [1.44, 6.54, 6.16], [7.37, 5.06, 6.32], [2.87, 5.97, 8.36], [9.79, 5.88, 3.11], [10.96, 10.0, 8.88], [0.4, 0.85, 10.89], [3.85, 3.41, 7.1], [9.04, 11.05, 10.29], [7.52, 1.32, 8.54], [2.27, 1.56, 3.7], [8.6, 7.67, 1.4], [8.24, 3.42, 3.93], [1.36, 3.77, 7.28], [6.08, 10.9, 6.46], [4.37, 5.62, 6.04], [6.1, 0.4, 2.8], [2.3, 7.28, 3.95], [4.88, 4.25, 0.39], [9.89, 4.78, 7.97], [1.54, 2.8, 1.2], [0.72, 1.36, 7.81], [5.65, 4.14, 4.32], [9.4, 1.91, 0.82], [2.52, 6.67, 0.05], [1.9, 8.41, 8.36], [6.69, 7.55, 7.44], [9.03, 6.8, 5.8], [8.28, 10.35, 1.46], [9.96, 0.19, 2.98], [8.81, 10.43, 6.77], [9.34, 2.3, 6.7], [11.0, 7.85, 4.7], [10.3, 4.36, 5.2], [6.53, 2.48, 6.16], [6.42, 8.92, 3.17], [4.27, 10.05, 4.08], [3.82, 0.25, 1.12], [0.64, 7.51, 1.94], [6.42, 1.11, 0.02], [10.49, 9.31, 0.35], [3.16, 0.75, 7.05], [4.62, 1.47, 4.81], [3.04, 9.46, 6.32], [4.95, 6.58, 9.86], [1.48, 5.22, 2.45], [9.42, 8.05, 7.87], [9.75, 2.57, 9.53], [3.95, 2.38, 9.97]], "Ta": [[9.61, 9.04, 9.7], [0.78, 0.43, 3.68], [9.83, 2.6, 4.68], [6.85, 7.56, 1.79], [1.74, 8.41, 5.37], [2.5, 7.08, 1.89], [8.05, 1.64, 10.37], [2.08, 3.37, 3.01], [5.6, 4.18, 6.46], [10.72, 3.03, 7.97], [2.64, 5.12, 6.69], [6.2, 7.97, 9.12], [4.89, 9.92, 2.32], [2.13, 10.87, 0.17], [6.14, 4.93, 10.16], [9.68, 8.67, 6.01], [4.34, 11.03, 5.78], [10.08, 11.01, 1.0], [5.46, 4.78, 2.38], [3.08, 7.57, 9.48], [7.76, 0.86, 6.76], [11.08, 2.89, 0.07]], "Zr": [[7.96, 10.5, 3.33], [10.28, 6.56, 0.98], [8.31, 5.43, 4.44], [6.35, 2.19, 3.98], [4.83, 2.15, 0.61], [8.5, 6.16, 7.76], [0.49, 5.89, 4.17], [1.51, 10.44, 7.85], [2.65, 2.28, 8.42]]}}, "density": {"method": "The volume that VASP's r²SCAN+rVV10 gave after the learned potential's quench.", "known_error": "It was 4% from the measured density (root mean square) in 45 oxide glasses and dense films.", "g_per_cm3": 7.27}, "thermal_conductivity": {"method": "Calculated by the harmonic theory of Allen and Feldman, in r²SCAN+rVV10 without spin, by our plane-wave PAW DFT code. That relaxed the cell's atoms again at its volume, to 0.003 eV/Å, and found its force constants by perturbation theory, at 500 eV and Γ. They were interpolated to 4×4×4 wavevectors, with the long-ranged forces of the Born charges. A mode's diffusivity sums its couplings to the others by the heat flux, and we gave that sum's delta function a Gaussian's standard deviation of 1.1 meV, which is four spacings of the lower half of the modes. The modes have Bose–Einstein statistics, and the structure is frozen at every temperature. Anharmonicity, the long free paths of sound waves, any electrons' heat and a film's interfaces are left out.", "known_error": "It usually reads low, and it failed its check on films. For about 55 bulk oxide glasses at room temperature, it gave a median 0.8 of the measured value, and 0.65 to 1.1 for eight in ten. About a quarter of those were measured as diffusivities, which we multiplied by our own heat capacities. For 19 oxide and nitride films the median was 0.8 too, but that range was 0.5 to 1.6, and it predicted the changes between one laboratory's films no better than assuming none. In–Zn and In–Ga–Zn oxides read 0.45 to 0.75, and no oxide of Hf or Zr could be checked. Other temperatures are nearly unchecked, and the cold values can be much lower still, as Si₃N₄'s was at 100 K.", "at_300_k_w_per_m_k": 0.776, "along_x_y_and_z_at_300_k_w_per_m_k": [0.773, 0.77, 0.785], "by_temperature_w_per_m_k": {"100 K": 0.38, "150 K": 0.529, "200 K": 0.638, "250 K": 0.718, "300 K": 0.776, "400 K": 0.852, "500 K": 0.895, "600 K": 0.922}}, "dielectric_response": {"method": "Perturbation theory in r²SCAN+rVV10 by our DFT code, on a shifted 2×2×2 mesh, with the ions' part from the harmonic modes at Γ. One soft mode can dominate that part in a cell.", "known_error": "These weren't themselves checked against measurements. In 356 oxide cells both constants were a median 2% above those of a method in VASP, whose static constant erred by about 25% against measured oxides. That one was 1.6 to 1.8 times too high for five of nine films with much La or Zr, and only 0.4 to 0.6 of the four highest measured constants, those of Nb₂O₅, SrTa₂O₆, LaLuO₃ and a bismuth borate.", "electronic_dielectric_constant": 4.57, "static_dielectric_constant": 24.3, "mean_born_charges_e": {"O": -2.57, "Ta": 6.3, "Zr": 5.42}}, "run_times": ["r²SCAN+rVV10 relaxation, perturbation theory with a field and Allen–Feldman sums in our DFT code (104 atoms): 625 s on 16 vCPUs (AMD EPYC)."]}